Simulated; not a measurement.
{"formula": "K2RuO3(OH)2", "space_group": "P2_12_12_1", "property": "Mössbauer parameters", "of": {"nucleus": "99Ru"}, "method": {"name": "r²SCAN", "program": "dft", "known_error": "In our tests its isomer shifts missed 11 measured ones by 0.06 mm/s on average, of a range of 1.9."}, "notes": ["The parameters are for atoms at rest. Velocities are for the γ ray of 89.4 keV. The coupling is eQVzz, for the excited level's tabulated quadrupole moment Q of +231 mb (Stone, IAEA, INDC(NDS)-0833, 2021).", "The hyperfine field rests on the calculated magnetic order, leaves out its orbital and dipolar parts, which can be as large, and isn't given as a value. In our tests on two oxides, with parallel spins, it was 0.9 and 2.9 times the measured one.", "The isomer shift is against Ru metal, from the density at the nucleus by a straight line that is fitted to the measured shifts of 11 sites. Four of those are complex ions, which we calculated in salts of our own choice. We haven't compared this nucleus's calculated couplings with measured ones.", "The gradients are those of the magnetic state, whose order, uneven filling of the orbitals or slight distortion can give a site a gradient or an asymmetry that the structure's symmetry forbids.", "The gradient at Ru depends on how its open d shell is filled, which spin–orbit coupling, left out here, can change. In our tests on four salts of Fe with nearly degenerate d orbitals, the splittings were mostly 1.6 to 3 times too large.", "The remaining notes are on the crystal's structure and ground state.", "r²SCAN can choose the wrong magnetic order, or give one to a crystal that really has none."], "caution": "The crystal's structure or ground state is in some doubt; see the notes after the results.", "structure": {"cell": {"a": 6.733, "b": 7.957, "c": 10.454}, "sites": [["K", "4a", 0.0386, 0.2395, 0.1895], ["K", "4a", 0.1328, 0.896, 0.9576], ["Ru", "4a", 0.0933, 0.4372, 0.8803], ["O", "4a", 0.0212, 0.5399, 0.0509], ["O", "4a", 0.1351, 0.238, 0.9442], ["O", "4a", 0.1453, 0.9896, 0.6778], ["O", "4a", 0.1728, 0.3431, 0.7057], ["O", "4a", 0.2024, 0.4253, 0.3705], ["H", "4a", 0.1434, 0.5736, 0.0949], ["H", "4a", 0.1514, 0.222, 0.7079]], "relaxed_in": "r²SCAN", "starting_structure": "a measured one from the Crystallography Open Database"}, "values": {"sites": {"Ru": {"isomer_shift_mm_per_s": 0.36, "quadrupole_coupling_mm_per_s": -0.8, "Vzz_1e21_V_per_m2": -10.4, "asymmetry": 0.52, "Vzz_axis": "at 88° to its shortest bond (to O)", "contact_hyperfine_field_T": null}}}, "ground_state": {"method": "r²SCAN", "program": "dft", "energy_above_hull_meV_per_atom": 0, "magnetic_order": "antiferromagnetic"}, "notes_on_the_results": {"notes": ["At Ru the calculation gives a contact hyperfine field of size 30.7 T.", "By Löwdin's projections, Ru's d orbitals hold 5.94 electrons, and dxy + dx²−y² − (dxz + dyz)/2 − dz² is −0.32, with z along the axis of Vzz. These counts move charge from anions to cations, so they compare only between sites with like neighbours, and to about 0.03 electron. A positive imbalance makes Vzz more positive, but uneven p orbitals, which aren't counted, often outweigh it.", "The remaining notes are on the crystal's structure and ground state.", "Without a U, the gap in r²SCAN of a compound with moments on an open d shell can be several times too narrow.", "The ground state leaves out spin–orbit coupling, which is strong on Ru, and can change or remove the moments, and with them the order and any gap."]}, "run_times": {"this_property": ["r²SCAN single point with electric field gradients (40 atoms, 72 k-points, spin-polarised): 93 s on 16 vCPUs (AMD EPYC).", "r²SCAN single point (40 atoms, 72 k-points, spin-polarised): 2.0 min on 16 vCPUs (AMD EPYC).", "Together these used 58 vCPU-minutes."]}}